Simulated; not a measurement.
{"formula": "PdGa", "space_group": "P2_13", "property": "relaxed structure and ground state", "method": {"name": "r²SCAN+rVV10", "program": "dft", "in_general": "The crystal is relaxed with density functional theory in a plane-wave PAW code, using r²SCAN+rVV10, with spin. That is r²SCAN, a meta-GGA functional, with the nonlocal rVV10 term for dispersion forces. DFT starts from a learned potential's guess (PET-MAD or PET-OMat) where that lies near the starting structure, and from the starting structure too where the guess goes far. A few collinear magnetic orders are tried wherever a moment survives, and the relaxation keeps the starting symmetry unless such an order lowers it. All this is at 0 K, for perfectly ordered crystals, without zero-point energy, spin–orbit coupling or a Hubbard U."}, "structure": {"cell": {"a": 4.884}, "sites": [["Pd", "4a", 0.3572, 0.3572, 0.3572], ["Ga", "4a", 0.6569, 0.6569, 0.6569]], "relaxed_in": "r²SCAN+rVV10", "starting_structure": "a measured one from the Crystallography Open Database", "before_relaxation": {"space_group": "P2_13", "cell": {"a": 4.897}, "sites": [["Pd", "4a", 0.3576, 0.3576, 0.3576], ["Ga", "4a", 0.657, 0.657, 0.657]]}}, "values": {"volume_Å3_per_atom": 14.56, "density_g_per_cm3": 10.04, "formation_energy_eV_per_atom": -0.671, "cohesive_energy_eV_per_atom": 4.41, "band_gap_eV": 0.0, "magnetic_order": "none"}, "measured": ["Measured at 295 K: a = 4.897 Å (Armbrüster et al., Zeitschrift für Kristallographie - New Crystal Structures 225, 617, 2010; COD 8103055). The relaxed volume is 0.8% smaller. In the measured cell, the relaxed fractional coordinates put every atom within 0.01 Å of its measured place."], "notes_on_the_results": {"notes": ["Relaxed PdGa: space group P2_13, 8 atoms in the primitive cell, 14.56 Å³ per atom, 10.04 g/cm³", "Neighbours: Pd has 7 Ga (1 at 2.53, 3 at 2.57 and 3 at 2.70 Å) and 6 Pd at 3.00 Å. Ga has 7 Pd (1 at 2.53, 3 at 2.57 and 3 at 2.70 Å) and 6 Ga at 3.02 Å.", "Formation energy: −0.671 eV per atom, from fcc Pd (space group Fm-3m, ferromagnetic in r²SCAN+rVV10, unlike the real metal; the moments lower it by about 10 meV per atom) and α-Ga (space group Cmce).", "Magnetism: no moments. No lower state came from starting with parallel spins.", "Band gap (r²SCAN+rVV10): none, so it is a metal. Its electrons could fill whole bands, but these overlap the next by at least 1.58 eV. The density of states at the Fermi level, averaged over about 0.1 eV, is 0.26 per eV per atom."]}, "run_times": {"this_calculation": ["r²SCAN+rVV10 single point, 5 runs (8 atoms): from 5 s (250 k-points, light settings) to 70 s (250 k-points, spin-polarised, light settings) on 4 vCPUs, summing to 1.8 min.", "r²SCAN+rVV10 relaxation (8 atoms, 432 k-points, 6 steps): 15 s on 16 vCPUs (AMD EPYC).", "r²SCAN+rVV10 single point with band energies (8 atoms, 432 k-points, bands at 121 k-points): 28 s on 4 vCPUs (AMD EPYC).", "Together these used 13 vCPU-minutes."]}}